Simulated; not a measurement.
{"formula": "Sc2Cu3Ga", "space_group": "Fmmm", "property": "plasma frequency and Fermi velocity", "method": {"name": "r²SCAN", "program": "The DFT code and BoltzTraP2 26.3.1", "known_error": "In our tests on 28 metals, its plasma frequencies missed the measured ones by 13% in the median and were mostly too high, most of all in the magnets Fe and FeSn, at 1.7 and 2.6 times the measured."}, "notes": ["BoltzTraP2 interpolated the bands from 3780 irreducible k-points. The sums over the Fermi surface are at 300 K, without spin–orbit coupling. The plasma frequency is Drude's, unscreened. All electrons are taken to have one mean free path λ, which isn't calculated. Correlations that make electrons heavier are left out."], "values": {"plasma_frequency_eV": 4.36, "rms_fermi_velocity_1e5_m_per_s": 4.32, "resistivity_times_mean_free_path_1e-16_ohm_m2": 12.3, "lowest_plasma_frequency_eV": 3.81, "highest_plasma_frequency_eV": 5.23, "resistivity_times_mean_free_path_along_best_axis_1e-16_ohm_m2": 8.91, "resistivity_times_mean_free_path_along_worst_axis_1e-16_ohm_m2": 15.8}, "structure": {"cell": {"a": 6.128, "b": 8.456, "c": 14.671}, "sites": [["Sc", "8f", 0.25, 0.25, 0.25], ["Sc", "8g", 0.2447, 0, 0], ["Cu", "8i", 0, 0, 0.1669], ["Cu", "16m", 0, 0.2494, 0.4168], ["Ga", "8i", 0, 0, 0.3341]], "relaxed_in": "r²SCAN", "starting_structure": "a calculated one from the Alexandria database"}, "ground_state": {"method": "r²SCAN", "program": "dft", "energy_above_hull_meV_per_atom": 55, "magnetic_order": "none"}, "notes_on_the_results": {"notes": ["The plasma frequency is 5.23 eV along a, 3.91 along b and 3.81 along c, with a root mean square of 4.36. On their own k-mesh, these sums have 0.62 states per eV and atom at the Fermi level.", "The resistivity times λ is 8.91 × 10⁻¹⁶ Ω m² along a, 14.6 along b and 15.8 along c, with a harmonic mean of 12.3."]}, "run_times": {"this_property": ["r²SCAN single point with band energies, 14 runs (12 atoms, 240 k-points): from 10 s (bands at 79 k-points) to 44 s (bands at 756 k-points) on 16 vCPUs, summing to 6.6 min.", "BoltzTraP2, band interpolation and Boltzmann transport, 4 runs (12 atoms, 8 bands): from 2 s (79 irreducible k-points) to 10 s (1,352 irreducible k-points) on 4 vCPUs (AMD EPYC), summing to 20 s.", "BoltzTraP2, band interpolation and Boltzmann transport (12 atoms, 8 bands, 3,780 irreducible k-points): 37 s on 32 vCPUs (AMD EPYC).", "Together these used 2.1 vCPU-hours."]}}